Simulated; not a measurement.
{"formula": "SrCl2", "space_group": "Fm-3m", "property": "relaxed structure and ground state", "method": {"name": "vdW-DF3-opt2", "program": "VASP 6.6.1", "in_general": "The crystal is relaxed with density functional theory in VASP, a plane-wave PAW code, using vdW-DF3-opt2, a nonlocal van der Waals functional, with spin. DFT starts from a learned potential's guess (PET-MAD or PET-OMat) where that lies near the starting structure, and from the starting structure too where the guess goes far. A few collinear magnetic orders are tried wherever a moment survives, and the relaxation keeps the starting symmetry unless such an order lowers it. All this is at 0 K, for perfectly ordered crystals, without zero-point energy, spin–orbit coupling or a Hubbard U. VASP gives the energies, forces and stresses, and our own optimiser moves the atoms and the cell, with the stress corrected for the finite cutoff."}, "values": {"volume_Å3_per_atom": 27.78, "density_g_per_cm3": 3.16, "formation_energy_eV_per_atom": -2.742, "band_gap_eV": 5.1, "least_direct_gap_eV": 5.27, "magnetic_order": "none"}, "structure": {"cell": {"a": 6.934}, "sites": [["Sr", "4a", 0, 0, 0], ["Cl", "8c", 0.25, 0.25, 0.25]], "relaxed_in": "vdW-DF3-opt2", "starting_structure": "a measured one from the Crystallography Open Database", "before_relaxation": {"space_group": "Fm-3m", "cell": {"a": 6.971}, "sites": [["Sr", "4a", 0, 0, 0], ["Cl", "8c", 0.25, 0.25, 0.25]]}}, "measured": ["Measured at an unlisted temperature: a = 6.971 Å (Brauer and Müller, Zeitschrift für anorganische und allgemeine Chemie 295, 218, 1958; COD 1541509). The relaxed volume is 1.6% smaller."], "notes_on_the_results": {"notes": ["Relaxed SrCl₂: space group Fm-3m, 3 atoms in the primitive cell, 27.78 Å³ per atom, 3.16 g/cm³", "Neighbours: Sr has 8 Cl at 3.00 Å [SrCl₈ cube]. Cl has 4 Sr at 3.00 Å.", "Formation energy: −2.742 eV per atom, from fcc Sr (space group Fm-3m) and Cl₂ molecules.", "Magnetism: no moments survive from a start with parallel spins.", "Band gap (vdW-DF3-opt2): 5.10 eV, indirect, from X to Γ. The least direct gap is 5.27 eV, at X."]}, "run_times": {"this_calculation": ["VASP, vdW-DF3-opt2 single point, 2 runs (3 atoms): 15 s (6×6×6 k-mesh) and 16 s (4×4×4 k-mesh, spin-polarised, light settings) on 16 vCPUs (AMD EPYC).", "The learned potential PET-OMat, finite-difference Hessian to precondition DFT's relaxation (3 atoms): 6 s on 4 vCPUs (AMD EPYC).", "VASP, vdW-DF3-opt2 relaxation (3 atoms, 4×4×4 k-mesh, 3 steps): 30 s on 16 vCPUs (AMD EPYC).", "VASP, vdW-DF3-opt2 single point with band energies (3 atoms, 5×5×5 k-mesh, bands at 65 k-points): 20 s on 16 vCPUs (AMD EPYC).", "Together these used 22 vCPU-minutes."]}}